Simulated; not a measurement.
{"formula": "BiMg2ZrO6", "space_group": "R3", "property": "dielectric response", "method": {"name": "r²SCAN finite displacements for the vibrations and the Born charges, by forces and Berry phases, and HSE06 perturbation theory for the electronic permittivity, at 0 K, in its magnetic order", "program": "dft", "known_error": "In our tests of this method on magnetic insulators in which HSE06 gave a value, most of them with a U, the electronic permittivity was typically 5% from the measured one (12 crystals, whose mean errors reached 10%), and the static one typically 7% (15, many measured at room temperature, whose mean errors reached 21%)."}, "notes": ["Perturbation theory here doesn't take r²SCAN with spin, so the electronic permittivity is HSE06's, on the same structure.", "r²SCAN can greatly overstate the polar distortion of a salt of Pb or Bi, and the frequencies and the static permittivity may then be well off.", "The indices and the reflectance, at normal incidence, hold well below the gap and above the vibrations, and the polarisability is by Clausius and Mossotti's relation. A single permittivity is a mean over directions, and the single index and the reflectance follow from the mean electronic permittivity. The principal indices are listed lowest first, and the birefringence is their spread.", "Tensors have x along a and y in the plane of a and b, and a Born tensor is that of the atom at its site's listed position, with a row for each direction of the field. An element's sites are numbered in the structure's order.", "The listed frequencies are harmonic, at Γ and transverse, with each degenerate set given once. Stability away from Γ wasn't calculated.", "The static permittivity is for a cell that keeps its shape, so it leaves out any part from a piezoelectric strain.", "The values leave out spin–orbit coupling.", "The remaining notes are on the crystal's structure and ground state.", "r²SCAN can choose the wrong magnetic order, or give one to a crystal that really has none."], "caution": "Some of these results are doubtful; see the notes after them.", "values": {"static_permittivity": 20.5, "electronic_permittivity": 4.99, "ionic_permittivity": 15.5, "refractive_index": 2.23, "principal_refractive_indices": [2.171, 2.264, 2.264], "birefringence": 0.093, "reflectance_below_the_gap": 0.145, "electronic_polarisability_Å3_per_formula_unit": 16.4, "static_permittivity_tensor": [[20.1, 0, 0], [0, 20.1, 0], [0, 0, 21.4]], "electronic_permittivity_tensor": [[5.12, 0, 0], [0, 5.12, 0], [0, 0, 4.71]], "born_charges_e": [{"site": "Bi", "mean": 4.76, "tensor": [[4.79, -0.77, 0], [0.77, 4.79, 0], [0, 0, 4.71]]}, {"site": "Mg1", "mean": 2.14, "tensor": [[2.14, -0.54, 0], [0.54, 2.14, 0], [0, 0, 2.13]]}, {"site": "Mg2", "mean": 2.06, "tensor": [[2.19, 0.38, 0], [-0.38, 2.19, 0], [0, 0, 1.8]]}, {"site": "Zr", "mean": 5.68, "tensor": [[5.66, 1.61, 0], [-1.61, 5.66, 0], [0, 0, 5.72]]}, {"site": "O1", "mean": -2.49, "tensor": [[-2.65, -0.66, 0.68], [-0.56, -2.33, 0.67], [0.92, 0.88, -2.49]]}, {"site": "O2", "mean": -2.39, "tensor": [[-2.44, -0.58, 0.93], [-0.23, -2.42, 0.42], [0.76, 0.33, -2.29]]}], "infrared_active_frequencies_cm-1": [155, 163, 230, 260, 275, 298, 311, 326, 338, 360, 382, 406, 425, 449, 485, 516, 516, 637], "permittivity_that_each_adds": [1.02, 2.63, 2.19, 2.83, 0.16, 0.08, 1.3, 0.0, 0.73, 0.12, 1.65, 1.5, 0.62, 0.29, 0.27, 0.12, 0.0, 0.02], "other_optical_frequencies_cm-1": [], "highest_polar_longitudinal_frequency_cm-1": 670}, "structure": {"cell": {"a": 5.389, "c": 14.334}, "sites": [["Bi", "3a", 0, 0, 0], ["Mg", "3a", 0, 0, 0.2135], ["Mg", "3a", 0, 0, 0.7162], ["Zr", "3a", 0, 0, 0.5035], ["O", "9b", 0.029, 0.6708, 0.7804], ["O", "9b", 0.0612, 0.364, 0.2777]], "relaxed_in": "r²SCAN", "starting_structure": "a calculated one from the Alexandria database"}, "ground_state": {"method": "r²SCAN", "program": "dft", "energy_above_hull_meV_per_atom": 82, "magnetic_order": "ferromagnetic", "kind_of_order_is_decided_in_this_method": false}, "notes_on_the_results": {"notes": ["Of the 15.5 that the ions add to the mean permittivity, 2.83 comes from the vibration at 260 cm⁻¹ (kinetic energy 49% O, 25% Zr and 23% Mg), 2.63 from that at 163 cm⁻¹ (46% Bi, 30% Zr and 17% O) and 2.19 from that at 230 cm⁻¹ (44% Zr, 34% O and 21% Mg). The lowest vibration that adds 0.1 or more is at 155 cm⁻¹ (46% Bi, 19% Zr, 19% O and 15% Mg), and adds 1.02. The polar vibrations' mean frequency, weighted by what each adds and taken over inverse squares, is 237 cm⁻¹.", "The lowest optical vibration's kinetic energy is 46% Bi, 19% Zr, 19% O and 15% Mg, and the highest one's 100% O.", "Where the gap without exact exchange is narrow or closed, as it is here, HSE06's electronic permittivity can be far off.", "A comparison in PBEsol, on the crystal relaxed again, gave no result. In PBEsol the crystal has no gap, so it screens a steady field completely. That relaxation, and any run in PBEsol with phonons or Berry phases, count in this record's times, but not in its values.", "The remaining notes are on the crystal's structure and ground state.", "The magnetic order is undecided, since the lowest states are too close to rank with confidence.", "The gap depends on the order: in r²SCAN and on the same k-points, another state, with opposed spins and no net moment, has a gap that is 0.19 eV wider.", "In r²SCAN, a gap as narrow as this crystal's is often half the real one, or less.", "By the formula's charges, its Bi has a partly filled s shell, so in the real crystal those ions may split into two valences, and have no moments. In our tests the lowest forms of BaBiO₃, SrBiO₃ and BiO₂ had two Bi sites and no moments."]}, "run_times": {"this_property": ["r²SCAN finite-difference Γ-point phonons with their ground state (10 atoms, 5×5×5 k-mesh, spin-polarised): 4.2 min on 16 vCPUs (Intel Xeon).", "r²SCAN single point with Berry-phase polarisation (10 atoms, 6×6×6 k-mesh, spin-polarised): 19 s on 4 vCPUs (Intel Xeon).", "r²SCAN single point with Berry-phase polarisation, 20 runs (10 atoms, 6×6×6 k-mesh, spin-polarised): 7 to 32 s each on 16 vCPUs, summing to 6.3 min.", "HSE06 single point (10 atoms, 50 k-points, spin-polarised): 36 s on 16 vCPUs (Intel Xeon).", "HSE06 DFPT permittivity and Born charges with their ground state (10 atoms, 50 k-points, further k-points of its own for the field's response, spin-polarised): 4.6 min on 16 vCPUs (Intel Xeon).", "PBEsol single point (10 atoms, 98 k-points, spin-polarised): 13 s on 4 vCPUs (Intel Xeon).", "PBEsol single point (10 atoms, 9×9×9 k-mesh, spin-polarised): 24 s on 16 vCPUs (Intel Xeon).", "PBEsol relaxation (10 atoms, 7×7×7 k-mesh, spin-polarised, 5 steps): 14 s on 16 vCPUs (Intel Xeon).", "PBEsol single point with band energies, 4 runs (10 atoms, 9×9×9 k-mesh, spin-polarised): from 19 s (bands at 30 k-points) to 59 s (bands at 1,171 k-points) on 16 vCPUs (Intel Xeon), summing to 2.1 min.", "Together these used 5.0 vCPU-hours."]}}